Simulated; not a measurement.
{"formula": "Sr4AlNbO8", "space_group": "P2_1/c", "property": "point defect", "of": {"defect": "La on Sr's site", "site": ["Sr", "4e", 0.2115, 0.2205, 0.5463]}, "method": {"name": "r²SCAN supercell at one k-point, searched from several starting structures in PBEsol, corrected for its size, and set against HSE06's band edges", "program": "VASP 6.6.1, with our DFT code for the band edges and the permittivity, and pydefect 0.10.1 for the correction"}, "notes": ["Only the nearest neighbours are listed, so longer bonds may be left out. In such a compound of Nb, HSE06's gap may be too wide as well as too narrow, and the levels' depths err with it. The edges' error also passes into the formation energies of charged states, and of those with a shallow or localised carrier.", "The remaining notes are on the crystal's structure and ground state.", "In a wide-gap oxide of Ti, V, Nb, Ta, Mo or W, the gap in r²SCAN is typically 0 to 15% below the measured edge of absorption, by our tests."], "caution": "Some of these results are doubtful; see the notes after them.", "structure": {"cell": {"a": 7.175, "b": 5.821, "c": 19.715, "beta": 97.55}, "sites": [["Sr", "4e", 0.0019, 0.2499, 0.3651], ["Sr", "4e", 0.2115, 0.2205, 0.5463], ["Sr", "4e", 0.3611, 0.7162, 0.7906], ["Sr", "4e", 0.4738, 0.7516, 0.0966], ["Al", "4e", 0.2321, 0.7163, 0.4428], ["Nb", "4e", 0.1609, 0.2406, 0.7111], ["O", "4e", 0.0026, 0.5108, 0.7442], ["O", "4e", 0.049, 0.7099, 0.8747], ["O", "4e", 0.1604, 0.699, 0.0219], ["O", "4e", 0.2526, 0.0844, 0.9431], ["O", "4e", 0.2885, 0.0333, 0.1617], ["O", "4e", 0.2964, 0.5097, 0.1786], ["O", "4e", 0.3212, 0.2239, 0.2948], ["O", "4e", 0.439, 0.6589, 0.9216]], "relaxed_in": "r²SCAN", "starting_structure": "a calculated one from the Materials Project"}, "values": {"host_band_gap_eV": 4.61, "stable_charges": [1, 0], "further_charges_may_be_stable": true, "transition_levels": [{"charges": "+1/0", "above_valence_band_eV": null, "below_conduction_band_eV": null}], "formation_energy_with_fermi_level_at_valence_band_top_eV": {"+1": -3.77, "0": null}, "formation_energy_with_fermi_level_in_mid_gap_eV": -1.47, "growth_for_these_energies": {"favours_the_defect": "most", "chemical_potentials_from_elements_at_0_K_eV": {"La": -1.97, "Sr": -1.12}, "in_equilibrium_with": ["elemental Nb", "solid SrO from the Materials Project", "solid Sr₂AlNbO₆ from the Materials Project", "solid La₂O₃ from the Materials Project", "solid SrLaAlO₄ from our own calculations"]}, "unpaired_electrons": {"+1": 0, "0": 1}}, "ground_state": {"method": "r²SCAN", "program": "our DFT code", "energy_above_hull_meV_per_atom": 5, "magnetic_order": "none"}, "notes_on_the_results": {"notes": ["Charges from +1 to −1 were calculated, in a supercell of 112 atoms whose images lie 9.2 Å apart. There, at one mean-value k-point, away from Γ, VASP relaxed twelve defect structures with PBEsol, and then, with r²SCAN, the best at each charge that the defect held. A relaxation stops, often at its first step in the second functional, once it is predicted to gain under 4 meV more in the first or 8 meV in the second, and that gain is counted. One that runs out of steps may have up to 50 meV left. The size correction (after Kumagai and Oba) uses a static permittivity of 16 to 43 by axis. Of three sites it is on the one that is lowest at a charge of +1, by 0.12 and 0.42 eV in PBEsol. Its other charges were started only there, and on another site its levels may differ. Of the four sites that Sr has, only three were calculated.", "Aligned by the mean electrostatic potential, HSE06's valence-band top lies 0.76 eV below r²SCAN's, and its conduction-band bottom 0.30 eV above r²SCAN's, whose gap is 3.54 eV with the supercell's settings. Unless it is said below, a deep level stays put while those edges move, so its depth changes by that edge's shift.", "It isn't known whether the defect can turn negative.", "At a charge of +1, it has 6 O at 2.30 to 2.78 Å, where Sr had 6 O at 2.38 to 2.83 Å. At a charge of 0 the defect has the localised electron. 33% of its orbital is on one Nb, with 49% in all on three more Nb, up to 5.8 Å away. The first Nb's 6 bonds to O, of 1.90 to 2.17 Å, change by between −0.01 and +0.05 Å.", "These energies put the crystal 5 meV per atom above its competing phases of other formulas, which is within the functional's error, so it is taken as level with them, which narrows the chemical potentials' range or fixes them.", "The following capture's numbers are only for information, and aren't settled, since the energy of one of its two charges isn't. At a charge of 0 the defect can capture a hole from the valence-band top, which frees 3.86 eV. The atoms then move, by 2.2 amu^½ Å in mass-weighted distance, and give 0.63 eV to phonons, so the emission peaks at 3.24 eV. Of that relaxation, 0.25 eV is the correction for the cell's size, mostly for the ions' polarisation beyond it. The motion and its forces are only those within the cell. By the forces that set off that motion, the phonons' mean energy is 69 meV, and so the Huang–Rhys factor is 9.0. That makes the band 0.49 eV wide at half its height in the cold, and 0.52 eV at 300 K. The two states' parabolas cross 4.2 eV up, which is the classical barrier to capture without light. Any error in HSE06's gap passes into these energies.", "Where La has a partly filled d or f shell, its levels are less sure, since r²SCAN misplaces such a shell. At a charge of −1 the extra electrons spread widely from each of the search's usual starting structures that settled in PBEsol, whose conduction band lies too low. So four distorted starting structures were relaxed again at a k-point where that band lies 0.32 eV higher. None gave a settled structure with those electrons localised in the gap. A DX centre isn't ruled out.", "At a charge of 0 the electron is loosely trapped. In our tests such ones came out up to 1.1 eV deeper than in HSE06, so that charge's energy and levels aren't settled.", "These numbers aren't settled, and are only for information. With the Fermi level at the valence-band top, the formation energy came out at 0.09 eV at a charge of 0. A localised carrier's energy is from an orbital of the distorted cell without it, and moves with its band edge from r²SCAN to HSE06. Counted from the valence-band top, the runs put the level (+1/0) at 3.87 eV.", "O₂ is taken as no richer than at 1000 K and 1 bar, and all else is at 0 K. With the Fermi level less than 3.77 eV above the valence-band top its energy is below zero, so it would form until it had pushed the Fermi level back."], "on_the_method": {"known_error": "Twenty donors' levels were 0.15 eV from measured ones on average, but the seven deeper than 0.1 eV were 0.4 off and the worst 1.4; formation energies were 0.5 eV off for Schottky and Frenkel pairs, nearly all in halides, and a like calculation of neutral oxygen vacancies was 0.8 eV off."}}, "run_times": {"this_property": ["Our DFT code, r²SCAN single point (56 atoms, 12 k-points): 9 s on 16 vCPUs (AMD EPYC).", "Our DFT code, HSE06 single point with band energies (56 atoms, 8 k-points, bands at 1 k-point): 3.5 min on 32 vCPUs (Intel Xeon).", "Our DFT code, r²SCAN single point with band energies (56 atoms, 24 k-points, bands at 4 k-points): 17 s on 16 vCPUs (AMD EPYC).", "Our DFT code, r²SCAN DFPT Γ-point phonons, permittivity and Born charges with their ground state (56 atoms, 12 k-points, further k-points of its own for the field's response): 4.1 min on 16 vCPUs (AMD EPYC).", "pydefect, finite-size charge corrections, 17 runs: 2 to 5 s each on 4 vCPUs (Intel Xeon), summing to 47 s.", "Its runs, timed or not, include those on the perfect crystal, and any on an element, but not those behind its hull of competing phases."]}}